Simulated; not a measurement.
{"formula": "Cs5BiMo4O16", "space_group": "C2/c", "property": "point defect", "of": {"defect": "interstitial O"}, "method": {"name": "r²SCAN supercell at one k-point, searched from several starting structures in PBEsol, corrected for its size, and set against HSE06's band edges", "program": "VASP 6.6.1, with our DFT code for the band edges and the permittivity, and pydefect 0.10.1 for the correction"}, "notes": ["Charges from +4 to −2 were calculated, in a supercell of 104 atoms whose images lie 11.0 Å apart. There, at one mean-value k-point, away from Γ, VASP relaxed 26 defect structures with PBEsol, and then, with r²SCAN, the best at each charge that the defect held. A relaxation stops, often at its first step in the second functional, once it is predicted to gain under 4 meV more in the first or 8 meV in the second, and that gain is counted. One that runs out of steps may have up to 50 meV left. The size correction (after Kumagai and Oba) uses a static permittivity of 7.6 to 14.1 by axis.", "The band edges are HSE06's, by our DFT code, 4.9 eV apart. Aligned by the mean electrostatic potential, HSE06's valence-band top lies 0.55 eV below r²SCAN's, and its conduction-band bottom 0.30 eV above r²SCAN's, whose gap is 4.03 eV with the supercell's settings. These values leave out spin–orbit coupling, which narrows the ground state's gap by 0.45 eV. Unless it is said below, a deep level stays put while those edges move, so its depth changes by that edge's shift.", "Each charge's spin was chosen at a k-point that splits degenerate levels, and in PBEsol unless another came close there, so a higher one may be the true one. Only its likeliest places were calculated, so a lower one may have been missed. Only the nearest neighbours are listed, so longer bonds may be left out.", "The remaining notes are on the crystal's structure and ground state.", "With spin–orbit coupling a gap in r²SCAN is usually too narrow, so it needn't be nearer the real one than the gap without."], "caution": "Some of these results are doubtful; see the notes after them.", "structure": {"cell": {"a": 8.393, "b": 25.449, "c": 10.475, "beta": 109.98}, "sites": [["Cs", "4e", 0, 0.0606, 0.25], ["Cs", "8f", 0.1106, 0.4405, 0.9434], ["Cs", "8f", 0.121, 0.1879, 0.948], ["Bi", "4e", 0, 0.3043, 0.25], ["Mo", "8f", 0.2094, 0.3122, 0.6386], ["Mo", "8f", 0.2247, 0.0725, 0.6468], ["O", "8f", 0.0027, 0.0753, 0.5799], ["O", "8f", 0.0268, 0.31, 0.4829], ["O", "8f", 0.1084, 0.1792, 0.4024], ["O", "8f", 0.1918, 0.363, 0.7453], ["O", "8f", 0.1893, 0.3658, 0.2648], ["O", "8f", 0.1996, 0.4388, 0.4862], ["O", "8f", 0.2119, 0.4809, 0.2419], ["O", "8f", 0.2284, 0.2511, 0.727]], "relaxed_in": "r²SCAN", "starting_structure": "a calculated one from the Materials Project"}, "values": {"stable_charges": null, "transition_levels": null, "formation_energy_with_fermi_level_at_valence_band_top_eV": null, "formation_energy_with_fermi_level_in_mid_gap_eV": null}, "ground_state": {"method": "r²SCAN", "program": "our DFT code", "energy_above_hull_meV_per_atom": 0, "magnetic_order": "none"}, "notes_on_the_results": {"notes": ["The defect's levels aren't settled, since at a charge of +2 a run didn't finish or didn't settle.", "The study goes on without counting those runs of the defect, so none of the numbers below is settled. As the Fermi level rises through the gap, the defect's charge goes from +4 to +1, then 0, then −2. (+4/+1) lies 0.84 eV above the valence-band top and 4.03 eV below the conduction-band bottom. It takes more than one electron at once (negative U), and there the charge +3 lies 0.38 eV higher and +2 lies 0.26 eV higher. (+1/0) lies 1.03 eV above the valence-band top and 3.84 eV below the conduction-band bottom. (0/−2) lies 2.22 eV above the valence-band top and 2.65 eV below the conduction-band bottom. It takes more than one electron at once (negative U), and there the charge −1 lies 0.45 eV higher.", "At a charge of −2, it has 1 Mo at 1.76 Å, and one O atom has moved 1.9 Å off its site. At a charge of 0, it has 1 O at 1.48 Å. At a charge of +1, with one unpaired electron and 87% of the atoms' spin on two O, it has 1 O at 1.36 Å, and 3 O atoms have moved 0.6 to 0.8 Å off their sites. At a charge of +4, it has 1 O at 1.48 Å.", "Formation energy, not settled: 1.64 eV with the Fermi level in mid-gap (−1.48 eV at the valence-band top and −3.23 eV at the conduction-band bottom), under the conditions of growth that favour the defect most, with a chemical potential, counted from the element at 0 K, of −1.10 eV for O, in equilibrium with O₂ gas at 1000 K and 1 bar. Under the conditions that favour it least, it costs 1.38 eV more. Where the energy is below zero, the defect would form until it had moved the Fermi level.", "At a charge of −1 the defect can capture a hole from the valence-band top, which frees 2.67 eV. Its luminescence isn't settled, since its levels aren't, so these numbers are only for information. The atoms then rearrange, by 37.1 amu^½ Å in mass-weighted distance, and give 2.49 eV to phonons, so the emission peaks at 0.19 eV. Of that relaxation, 0.25 eV is the correction for the cell's size, mostly for the ions' polarisation beyond it. The motion and its forces are only those within the cell. An atom moves by 1.5 Å or more, so that distance is too long if a like site lies nearer. By the forces that set off that motion, the phonons' mean energy is 19 meV, and so the Huang–Rhys factor is 134. That makes the band 0.51 eV wide at half its height in the cold, and 0.86 eV at 300 K. The two states' parabolas cross 0.00 eV up, which is the classical barrier to capture without light. Any error in HSE06's gap passes into these energies. This capture is at the level (0/−1), 2.67 eV above the valence-band top and 2.20 eV below the conduction-band bottom. That isn't among the levels above, since the state at a charge of −1 misses being stable by 0.45 eV where it comes nearest. In that state, with one unpaired electron and 83% of the atoms' spin on two O, it has 1 Mo at 1.75 Å, and one O atom has moved 1.5 Å off its site.", "At a charge of +2 at least one starting structure didn't settle, or rearranged the whole cell, and is left out.", "The remaining notes are on the crystal's structure and ground state.", "The ground state's band edges weren't searched for again with spin–orbit coupling, so its gap with that may be too wide.", "Without spin–orbit coupling, a wide gap in r²SCAN of an oxide of Bi is typically within about 10% of the measured edge of absorption."], "on_the_method": {"known_error": "This sort of defect wasn't checked systematically, but donors' levels deeper than 0.1 eV were 0.4 eV from measured ones on average, and anion vacancies' 0.6 eV; formation energies were 0.5 eV off for Schottky and Frenkel pairs, nearly all in halides, and a like calculation of neutral oxygen vacancies was 0.8 eV off."}}, "run_times": {"this_property": ["Our DFT code, r²SCAN single point (52 atoms, 10 k-points): 12 s on 16 vCPUs (AMD EPYC).", "Our DFT code, HSE06 single point with band energies (52 atoms, 6 k-points, bands at 1 k-point): 6.3 min on 32 vCPUs (Intel Xeon).", "Our DFT code, r²SCAN single point with band energies (52 atoms, 20 k-points, bands at 4 k-points): 53 s on 16 vCPUs (Intel Xeon).", "Our DFT code, r²SCAN DFPT Γ-point phonons, permittivity and Born charges with their ground state (52 atoms, 10 k-points, further k-points of its own for the field's response): 4.5 min on 16 vCPUs (AMD EPYC).", "pydefect, finite-size charge corrections, 28 runs: 2 to 3 s each on 4 vCPUs, summing to 72 s.", "Its runs, timed or not, include those on the perfect crystal, and any on an element, but not those behind its hull of competing phases."]}}